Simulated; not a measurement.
{"formula": "Sr5Ge2N6", "space_group": "C2/c", "property": "electronic permittivity and Born charges", "method": {"name": "HSE06 perturbation theory, with the ions held, on the structure from r²SCAN", "program": "dft", "known_error": "In our tests of HSE06 on 19 crystals without moments, the electronic permittivity was typically 2% from the measured one, and at worst 35% too low."}, "notes": ["Those differ slightly, which adds to the error of any difference between the runs, and can by itself fail a check.", "The indices and the reflectance, at normal incidence, hold well below the gap and above the vibrations, and the polarisability is by Clausius and Mossotti's relation. A single permittivity is a mean over directions, and the single index and the reflectance follow from the mean electronic permittivity. The principal indices are listed lowest first, and the birefringence is their spread.", "Tensors have x along a and y in the plane of a and b, and a Born tensor is that of the atom at its site's listed position, with a row for each direction of the field. An element's sites are numbered in the structure's order.", "The structure's stability wasn't tested in HSE06.", "The remaining notes are on the crystal's structure and ground state.", "The gap in r²SCAN is typically 20 to 30% too narrow, by our tests."], "caution": "Some of these results are doubtful; see the notes after them.", "values": {"electronic_permittivity": 4.89, "refractive_index": 2.21, "principal_refractive_indices": [2.205, 2.212, 2.218], "birefringence": 0.013, "reflectance_below_the_gap": 0.142, "electronic_polarisability_Å3_per_formula_unit": 30.6, "electronic_permittivity_tensor": [[4.92, 0, -0.01], [0, 4.89, 0], [-0.01, 0, 4.86]], "born_charges_e": [{"site": "Sr1", "mean": 2.46, "tensor": [[2.41, 0, -0.13], [0, 2.06, 0], [-0.02, 0, 2.9]]}, {"site": "Sr2", "mean": 2.39, "tensor": [[2.47, -0.1, -0.09], [-0.13, 2.74, -0.2], [-0.03, -0.18, 1.97]]}, {"site": "Sr3", "mean": 2.32, "tensor": [[2.27, -0.35, 0.12], [-0.37, 1.99, 0.41], [-0.07, 0.34, 2.7]]}, {"site": "Ge", "mean": 2.55, "tensor": [[2.73, -0.07, -0.01], [0.04, 2.26, -0.7], [-0.05, -0.83, 2.65]]}, {"site": "N1", "mean": -2.85, "tensor": [[-3.29, 0.5, -0.42], [0.4, -2.48, 0.2], [-0.38, 0.25, -2.78]]}, {"site": "N2", "mean": -2.85, "tensor": [[-3.1, -0.36, 0.46], [-0.4, -2.54, 0.3], [0.48, 0.32, -2.91]]}, {"site": "N3", "mean": -2.78, "tensor": [[-2.27, -0.05, 0.02], [-0.11, -2.99, 0.02], [0.06, 0.28, -3.09]]}]}, "structure": {"cell": {"a": 10.381, "b": 6.556, "c": 13.561, "beta": 100.17}, "sites": [["Sr", "4e", 0, 0.1215, 0.25], ["Sr", "8f", 0.0581, 0.2344, 0.9968], ["Sr", "8f", 0.1553, 0.4122, 0.7155], ["Ge", "8f", 0.223, 0.3746, 0.4239], ["N", "8f", 0.0564, 0.4613, 0.373], ["N", "8f", 0.1484, 0.0435, 0.6483], ["N", "8f", 0.2169, 0.0744, 0.4364]], "relaxed_in": "r²SCAN", "starting_structure": "a calculated one from the Materials Project"}, "ground_state": {"method": "r²SCAN", "program": "dft", "energy_above_hull_meV_per_atom": 0, "magnetic_order": "none"}, "notes_on_the_results": {"notes": ["The field's k-mesh was a little too coarse. So HSE06's response is corrected by two thirds of the change that r²SCAN shows from that mesh to a converged one, since HSE06's electronic permittivity changed by about that share in our tests. Uncorrected, the mean electronic permittivity is 4.84."]}, "run_times": {"this_property": ["HSE06 single point (26 atoms, 15 k-points): 29 s on 16 vCPUs (AMD EPYC).", "HSE06 DFPT permittivity and Born charges with their ground state (26 atoms, 15 k-points): 26 min on 32 vCPUs (AMD EPYC).", "r²SCAN DFPT permittivity and Born charges with their ground state (26 atoms, 15 k-points): 2.2 min on 16 vCPUs (AMD EPYC).", "r²SCAN DFPT permittivity and Born charges with their ground state (26 atoms, 32 k-points, further k-points of its own for the field's response): 73 s on 16 vCPUs (AMD EPYC).", "Together these used 15 vCPU-hours."]}}